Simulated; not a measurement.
{"formula": "Cu2ZnSnSe4", "space_group": "I-4", "property": "core-level shift in X-ray photoemission", "of": {"line": "Sn 3d", "reference": "white tin, in space group 141"}, "method": {"name": "r²SCAN without spin–orbit coupling, with a core electron taken out of one atom in a supercell of 64 atoms, and the valence electrons relaxed (ΔSCF). Our own script subtracts the reference crystal's result", "program": "VASP 6.6.1", "known_error": "In our tests on 31 lines of mostly covalent crystals with a gap and no oxygen or halogen, it missed the measured shifts by 0.3 eV on average, usually too high, and by about 0.9 in diamond, AlN and ZnS, while in ionic oxides most shifts were about 1 eV too high."}, "notes": ["Counted from the valence band's top, as the known error's measurements of such crystals are too, a shift tells as much of that top as of the atom's charge. Counted from the Fermi level, as most spectra are, the line would lie higher by up to that top's real distance from the conduction band. The top is r²SCAN's, whose error differs between kinds of state, so a small shift between two crystals with unlike tops may be the functional's.", "A positive shift is a higher binding energy than the reference's. The initial-state part is from the level's depth in the ground state, and the screening part is positive where the hole is screened less well than in the reference. Satellites, vibrations and surfaces are left out.", "The level's depth is from the crystal's own cell, and the screening part from two runs of the supercell with the same settings, with the hole and without. There the hole's atom is a species of its own, and the others may have softer PAW files.", "The reference was calculated at its measured structure.", "The remaining notes are on the crystal's structure and ground state.", "r²SCAN puts Cu's and Ag's filled d levels too high, so such a compound's gap is typically 0.6 to 1.1 eV too narrow, and can close."], "caution": "Some of these results are doubtful; see the notes after them.", "structure": {"cell": {"a": 5.699, "c": 11.383}, "sites": [["Cu", "2a", 0, 0, 0], ["Cu", "2c", 0, 0.5, 0.25], ["Zn", "2b", 0, 0, 0.5], ["Sn", "2d", 0, 0.5, 0.75], ["Se", "8g", 0.2332, 0.2591, 0.1201]], "relaxed_in": "r²SCAN", "starting_structure": "a calculated one from the Materials Project"}, "values": {"binding_energy_from_the_valence_band_top_eV": 486.06, "binding_energy_shift_eV": 1.16, "initial_state_part_eV": 0.81, "screening_part_eV": 0.35, "counted_from": "the valence band's top", "reference_counted_from": "the Fermi level"}, "ground_state": {"method": "r²SCAN", "program": "our DFT code", "energy_above_hull_meV_per_atom": 6, "magnetic_order": "none"}, "notes_on_the_results": {"notes": ["The permittivity couldn't be calculated, so the supercell is left charged, with no correction for that. The energies may be too low by 0.1 to 0.3 eV."]}, "run_times": {"this_property": ["VASP, r²SCAN ground state with its core levels, 2 runs: 51 s (2 atoms, 4,320 k-points) and 79 s (8 atoms, 432 k-points) on 16 vCPUs.", "VASP, r²SCAN ΔSCF core-level binding energy from a ground state and a core-hole run, 2 runs: 2.8 min (32 atoms, 3×3×3 k-mesh) and 7.4 min (64 atoms, 9 k-points) on 16 vCPUs (AMD EPYC).", "Together these used 3.3 vCPU-hours.", "Its runs, timed or not, include those on its reference."]}}